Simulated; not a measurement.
{"formula": "ReAl12", "space_group": "Im-3", "property": "optical response and colour of a metal", "method": {"name": "r²SCAN", "program": "dft", "known_error": "In our tests on 21 metals, its reflectance near 633 nm missed the measured one by 4 percentage points in the median, but by 19 to 28 in copper, TiN and AuAl₂, and in an earlier test by 38 in VN."}, "notes": ["The spectrum is that of independent particles, without local fields or spin–orbit coupling. The free electrons' damping isn't calculated, but taken as 0.1 eV. The transitions between bands are smeared by 0.1 eV, and their lifetimes, which would smooth peaks and dips, are left out.", "A reflectance is a flat surface's at normal incidence, and the colour is that of its mirror reflection in daylight. They and ε are means over polarisations. The film is free-standing and has that mean ε, and the sunlight is AM1.5G. The sphere is far smaller than the wavelength, and a value for a range is a mean over photon energy.", "The lowest plasmon is taken as the first energy at which ε₁ rises through zero with an ε₂ under 2, or under 5 if that zero is sharp. The strongest peak of energy loss can lie far higher. Over 8 eV ε₁ often grazes zero, so the plasmon can be many eV wide, and another zero could have counted. Its energy hasn't been tested against measurement."], "structure": {"cell": {"a": 7.481}, "sites": [["Re", "2a", 0, 0, 0], ["Al", "24g", 0, 0.1876, 0.308]], "relaxed_in": "r²SCAN", "starting_structure": "a calculated one from the Materials Project"}, "values": {"unscreened_plasma_energy_of_free_electrons_eV": 4.05, "lowest_plasmon_eV": 17.36, "interband_onset_eV": null, "reflectance_percent": {"450 nm": 68, "550 nm": 70, "633 nm": 71, "650 nm": 71}, "permittivity_at_633_nm": {"ε1": -13, "ε2": 45}, "interband_ε2": {"0.5 eV": 83, "0.75 eV": 49, "1 eV": 72, "1.25 eV": 72, "1.5 eV": 58, "2 eV": 43, "3 eV": 24, "5 eV": 7.3}, "plasmonic_quality_−ε1/ε2_at_633_nm": 0.29, "colour_CIELAB": {"L*": 87, "a*": 1, "b*": 1, "C*": 1}, "sunlight_absorbed_by_an_opaque_piece_percent": 30, "daylight_through_a_10_nm_film_percent": 9, "absorption_of_a_small_sphere_in_water_um2_per_um3": {"400 to 700 nm": 7.3, "700 to 1350 nm": 2.2}, "mean_interband_ε2_from_800_to_2500_nm": 67}, "ground_state": {"method": "r²SCAN", "program": "dft", "energy_above_hull_meV_per_atom": 0, "magnetic_order": "none"}, "notes_on_the_results": {"notes": ["The mean ε₁ first rises through zero at 0.38 eV, but with an ε₂ of 86 that is too damped to count as a plasmon. The lowest zero that is sharp, or has little loss, is the plasmon at 17.36 eV.", "Up to 8 eV, the mean ε₂ of the transitions between bands has local peaks of 84 at 0.5 eV and 83 at 1.1 eV. It is already over 1 at 0.3 eV, the lowest energy that is looked at, so no onset is given. A clear window, in which it stays under 1 just above the plasmon, is looked for only where the plasmon lies under 5 eV.", "The absorption of a small sphere of it in water has no strong, clear peak between 0.5 and 5 eV, but rises to 45 μm² per μm³ by 5 eV. The sphere's plasmon needs ε₁ near −3.5 and a small ε₂."]}, "run_times": {"this_property": ["r²SCAN single point with independent-particle optics (13 atoms, 256 k-points, 68 empty bands): 79 s on 4 vCPUs (AMD EPYC)."]}}